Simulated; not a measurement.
{"formula": "LiRuCl2F4", "space_group": "P-42_1m", "property": "orbital make-up of the electronic states", "method": {"name": "r²SCAN+rVV10, with Löwdin's projections of the states", "program": "our DFT code", "known_error": "In our tests on 61 crystals, our DFT code and VASP agreed within 0.05 eV on a centre and 1 point on a share nine times in ten, but another choice of orbitals often changes a share by 10 to 60% of itself, and typically moves a centre by 0.1 eV, or by 0.3 for an early metal's d and 0.7 for a metal's p."}, "notes": ["Our DFT code projects the states on free atoms' orbitals, made orthogonal by Löwdin's method, and our own script averages over energy, so counts and shares are approximate.", "A shell's centre is the mean energy of the middle 80% of its filled states, over all its element's atoms, and its marks are the means around their 10% and 90% points. Its count includes its share of the bonds, so a formally empty shell has one too.", "What a shell has below the lowest energy that is counted, as in the 2s bands of N, O and F, is left out, so its count can be short.", "Energies are from the valence-band top, and states are counted down to −12 eV. A shell may have gaps between its marks, so its centre is a mean and needn't be a level. Weight in a distant band can pull a mark far out, and the centre too.", "The shares of the highest filled and the lowest empty state are means over any states that are degenerate with them. Those within 0.3 eV can differ, since a flatter band nearby can outweigh that state.", "The rest of the states lies in shells that aren't named, such as most elements' outer s, or in no orbital, as between the atoms. Most metals' empty p shells aren't projected on, so their neighbours' counts and shares take in part of that weight.", "The remaining notes are on the crystal's structure and ground state.", "Without a U, the gap in r²SCAN+rVV10 of a compound with moments on an open d shell can be several times too narrow.", "r²SCAN+rVV10 can choose the wrong magnetic order, or give one to a crystal that really has none."], "caution": "The crystal's structure or ground state is in some doubt; see the notes after the results.", "structure": {"cell": {"a": 4.833, "c": 10.116}, "sites": [["Li", "2c", 0, 0.5, 0.0811], ["Ru", "2c", 0, 0.5, 0.7795], ["Cl", "4e", 0.2315, 0.7315, 0.6272], ["F", "4e", 0.1896, 0.6896, 0.9234], ["F", "4e", 0.225, 0.725, 0.2051]], "relaxed_in": "r²SCAN+rVV10", "starting_structure": "a calculated one, made by putting other elements into a structure from the Materials Project or the Crystallography Open Database and relaxing it with the learned potential PET-OMat"}, "values": {"filled_shells": {"Ru 4d": {"electrons_per_atom": 5.6, "centre_eV": -4.0, "lower_mark_eV": -6.0, "upper_mark_eV": -0.3}, "Cl 3p": {"electrons_per_atom": 5.1, "centre_eV": -1.83, "lower_mark_eV": -4.3, "upper_mark_eV": -0.3}, "F 2p": {"electrons_per_atom": 5.6, "centre_eV": -3.47, "lower_mark_eV": -5.7, "upper_mark_eV": -1.8}}, "shares_within_0.3_eV_of_the_valence_band_top_percent": {"Cl 3p": 54, "Ru 4d": 28, "F 2p": 17, "the rest": 1}, "shares_within_0.3_eV_of_the_conduction_band_bottom_percent": {"Ru 4d": 61, "Cl 3p": 25, "F 2p": 12, "the rest": 2}, "shares_of_the_highest_filled_state_percent": {"Cl 3p": 64, "Ru 4d": 21, "F 2p": 14, "the rest": 1}, "shares_of_the_lowest_empty_state_percent": {"Ru 4d": 63, "Cl 3p": 26, "F 2p": 9, "the rest": 3}}, "ground_state": {"method": "r²SCAN+rVV10", "program": "our DFT code", "energy_above_hull_meV_per_atom": 1, "magnetic_order": "antiferromagnetic"}, "notes_on_the_results": {"notes": ["The remaining notes are on the crystal's structure and ground state.", "The ground state leaves out spin–orbit coupling, which is strong on Ru, and can change or remove the moments, and with them the order and any gap."]}, "run_times": {"this_property": ["Our DFT code, r²SCAN+rVV10 single point with density of states (32 atoms, 48 k-points, 384-point k-mesh for the density of states, spin-polarised): 3.0 min on 16 vCPUs (Intel Xeon)."]}}